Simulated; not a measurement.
{"formula": "C10H10Cl6N2Os", "space_group": "Ibam", "property": "relaxed structure and formation energy", "method": {"name": "r²SCAN+rVV10", "program": "dft", "known_error": "On molecular and organic crystals with hydrogen in our tests, none with a Hubbard U, it put 14 formation energies 0.1 eV per atom below their measured enthalpies, and made volumes 5% too small, on average. Its competing phases and elements may have used any of our builds. Put on one zero, their energies agreed within 0.13 meV per atom in nine of ten, but about one magnetic run in fifty ended in another state."}, "notes": ["The values with spin–orbit coupling rest on a further run, with no atom moved and the spins started along c. All the others leave it out.", "The hull is built from a list of measured and predicted phases of these elements, in the same method. Most of those were relaxed by a learned potential and then loosely by DFT, which in a few left the potential's cell as it was.", "In our tests the cohesive energies of 22 transition metals missed by 0.4 eV per atom on average, and a compound carries its elements' errors in proportion.", "The formation energy leaves out zero-point energy, which matters with so much hydrogen, and in our tests those of compounds rich in N–H bonds lay 0.06 to 0.19 eV per atom below their measured enthalpies.", "The cohesive energy is relative to free atoms, and not to free molecules.", "An organic compound can lie far above the hull and still keep, since its bonds change only over high barriers.", "The groups are judged by their atoms' distances, and leave out bonds to metals.", "A label such as H1 counts that element's sites, in the structure's order.", "The formation energy is relative to N₂ molecules, H₂ molecules, hcp Os, graphite and Cl₂ molecules.", "Our list of phases has no other structure of this formula, so none was compared.", "Its gap is called direct or indirect in the zone of the magnetic cell, which is twice as large as the crystal's primitive cell and folds its bands.", "Without a U, the gap in r²SCAN+rVV10 of a compound with moments on an open d shell can be several times too narrow.", "The magnetic orders were compared without spin–orbit coupling, which is strong on Os, and can change which is lowest.", "r²SCAN+rVV10 can choose the wrong magnetic order, or give one to a crystal that really has none."], "values": {"formation_energy_eV_per_atom": -0.282, "energy_above_hull_meV_per_atom": 161, "cohesive_energy_eV_per_atom": 4.64, "band_gap_eV": 0.59, "gap_is_direct": true, "least_direct_gap_eV": 0.59, "density_g_per_cm3": 2.62, "volume_Å3_per_atom": 12.27, "magnetic_order": "antiferromagnetic", "kind_of_order_is_decided_in_this_method": true, "net_moment_μB_per_formula_unit": 0.0, "formation_energy_with_spin_orbit_eV_per_atom": -0.285, "band_gap_with_spin_orbit_eV": 0.57, "covalent_groups_of_non_metals_per_formula_unit": {"C10H10N2": 1}, "dimensions_of_bonding": 0, "is_polar": false, "nearest_neighbours_Å": {"N–H": 1.03, "H–C": 1.08, "C–C": 1.38, "Os–Cl": 2.31}, "neighbours": {"N": "1 H at 1.03 Å and 2 C at 1.34 Å (C–N–C 123°)", "H1": "1 N at 1.03 Å, facing 2 Cl at 2.45 Å (N–H···Cl 140°)", "H2 and H3": "1 C at 1.08 Å", "Os": "6 Cl (2 at 2.31, 2 at 2.34 and 2 at 2.36 Å) [OsCl₆ octahedron]", "C1": "3 C (2 at 1.40 and 1 at 1.47 Å)", "C2": "1 H at 1.08 Å, 1 N at 1.34 Å and 1 C at 1.38 Å (N–C–C 119°)", "C3": "1 H at 1.08 Å and 2 C at 1.38 and 1.40 Å (C–C–C 119°)", "Cl1, Cl2 and Cl3": "1 Os at 2.31 to 2.36 Å"}, "lowest_mixture_of_other_formulas": [{"formula": "C", "share_of_atoms": 0.345}, {"formula": "NH4(HCl)3Cl", "space_group": "R3c", "share_of_atoms": 0.276, "formation_energy_eV_per_atom": -0.674, "structure_is_by_analogy": true}, {"formula": "NH4Cl", "space_group": "P-43m", "share_of_atoms": 0.193, "formation_energy_eV_per_atom": -0.706, "structure_is_from": "the Materials Project"}, {"formula": "NH4OsCl6", "space_group": "C2/c", "share_of_atoms": 0.166, "formation_energy_eV_per_atom": -0.728, "structure_is_by_analogy": true}, {"formula": "Os", "share_of_atoms": 0.021}], "energy_above_that_mixture_meV_per_atom": 161}, "structure": {"cell": {"a": 7.108, "b": 12.754, "c": 15.696}, "sites": [["N", "8g", 0, 0.2285, 0.25], ["H", "8g", 0, 0.148, 0.25], ["H", "16k", 0.0913, 0.2303, 0.1246], ["H", "16k", 0.0984, 0.4263, 0.1196], ["Os", "4c", 0, 0, 0], ["C", "8g", 0, 0.4422, 0.25], ["C", "16k", 0.0526, 0.2786, 0.1785], ["C", "16k", 0.0533, 0.3867, 0.177], ["Cl", "8h", 0, 0, 0.1503], ["Cl", "8j", 0.1554, 0.8381, 0], ["Cl", "8j", 0.2121, 0.5836, 0]], "relaxed_in": "r²SCAN+rVV10", "before_relaxation": {"source": "a measured one from the Crystallography Open Database", "space_group": "Ibam", "cell": {"a": 7.36, "b": 12.818, "c": 15.606}, "sites": [["N", "8g", 0, 0.2291, 0.25], ["H", "8g", 0, 0.162, 0.25], ["H", "16k", 0.0865, 0.2418, 0.1302], ["H", "16k", 0.0907, 0.4224, 0.1287], ["Os", "4c", 0, 0, 0], ["C", "8g", 0, 0.4418, 0.25], ["C", "16k", 0.052, 0.2793, 0.1786], ["C", "16k", 0.0538, 0.3868, 0.1776], ["Cl", "8h", 0, 0, 0.1505], ["Cl", "8j", 0.1501, 0.8398, 0], ["Cl", "8j", 0.2211, 0.5848, 0]]}}, "measured": ["Measured at an unlisted temperature: a = 7.360 Å, b = 12.818 Å and c = 15.606 Å (Dolling et al., Chemical Communications, 2001; COD 7114913). The relaxed volume is 3.4% smaller. In the measured cell, the relaxed fractional coordinates put every atom but H within 0.07 Å of its measured place, and every H within 0.18 Å. A measured place of H is often rough, above all where it was found with X-rays, which hardly see H and put it too near the atom that it is bonded to."], "notes_on_the_results": {"notes": ["DFT reaches this structure both by itself and after a learned potential has taken the relaxation's first steps. No distortion of lower symmetry was looked for, except any that an order of spins or orbitals brings, so the crystal may be unstable against one.", "The strongest bonds, judged by their lengths, form separate C₁₀H₁₀N₂ and OsCl₆ groups, and the shortest contact between those is H–Cl at 2.45 Å. Between atoms other than H it is Cl–Cl at 3.13 Å."]}, "run_times": {"relaxation_and_ground_state": ["The learned potential PET-MAD, first guess at the structure, which DFT may not use (58 atoms): 35 s on 4 vCPUs (AMD EPYC).", "r²SCAN+rVV10 single point, 11 runs: from 9 s (58 atoms, 24 k-points, light settings) to 82 s (58 atoms, 96 k-points, spin-polarised) on 16 vCPUs (Intel Xeon), summing to 7.0 min.", "r²SCAN+rVV10 relaxation, 5 runs (spin-polarised): from 51 s (58 atoms, 72 k-points, 2 steps) to 9.3 min (116 atoms, 48 k-points, 8 steps) on 16 vCPUs (Intel Xeon), summing to 15 min.", "r²SCAN+rVV10 single point, 3 runs (spin-polarised): from 84 s (58 atoms, 3×3×3 k-mesh) to 6.3 min (116 atoms, 12 k-points, light settings) on 16 vCPUs (Intel Xeon), summing to 12 min.", "r²SCAN+rVV10 relaxation (116 atoms, 32 k-points, spin-polarised, 2 steps): 32 min on 32 vCPUs (Intel Xeon).", "r²SCAN+rVV10 single point with band energies, with its SCF unconverged, 4 runs (116 atoms, 32 k-points, spin-polarised): from 17 min to 40 min (both of those: bands at 52 k-points) on 16 vCPUs (Intel Xeon), summing to 1.8 h.", "r²SCAN+rVV10 single point with band energies, 2 runs (116 atoms, 32 k-points, spin-polarised): 15 min (bands at 10 k-points) and 21 min (bands at 52 k-points) on 32 vCPUs (Intel Xeon).", "r²SCAN+rVV10 single point with band energies (116 atoms, 9 k-points, bands at 9 k-points, spin-polarised): 15 min on 16 vCPUs (Intel Xeon).", "r²SCAN+rVV10+SOC single point with band energies (116 atoms, 9 k-points, bands at 9 k-points): 4.5 min on 16 vCPUs (Intel Xeon).", "Together these used 79 vCPU-hours."]}}